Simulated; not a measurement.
{"formula": "Zr2BiTe", "space_group": "P2_1/c", "property": "relaxed structure and formation energy", "method": {"name": "r²SCAN+rVV10", "program": "our DFT code"}, "notes": ["A learned potential took the relaxation's first steps, and DFT finished it. No distortion of lower symmetry was looked for, except any that an order of spins or orbitals brings, so the crystal may be unstable against one.", "The values with spin–orbit coupling rest on a further run, with no atom moved. All the others leave it out. In our tests on six compounds, our DFT code and VASP differed by 0.01 eV per atom on average in the coupling's effect on the formation energy.", "The hull is built from a list of measured and predicted phases of these elements, in the same method. Most of those were relaxed by a learned potential and then loosely by DFT, which in a few left the potential's cell as it was.", "In our tests the cohesive energies of 22 transition metals missed by 0.4 eV per atom on average, and a compound carries its elements' errors in proportion.", "Without spin–orbit coupling, which lowers free atoms of Tl, Pb, Bi and Po, the cohesive energy is too high.", "The states at the Fermi level are averaged over about 0.1 eV.", "A label such as Zr1 counts that element's sites, in the structure's order.", "Our list of phases has no other structure of this formula, so none was compared."], "structure": {"cell": {"a": 7.816, "b": 7.223, "c": 7.186, "beta": 90.06}, "sites": [["Zr", "4e", 0.1181, 0.1884, 0.4949], ["Zr", "4e", 0.3642, 0.6917, 0.0044], ["Bi", "4e", 0.3776, 0.08, 0.2048], ["Te", "4e", 0.1237, 0.5755, 0.2939]], "relaxed_in": "r²SCAN+rVV10", "before_relaxation": {"source": "a calculated one from the Alexandria database", "space_group": "P2_1/c", "cell": {"a": 7.832, "b": 7.292, "c": 7.227, "beta": 90.04}, "sites": [["Zr", "4e", 0.117, 0.1876, 0.4943], ["Zr", "4e", 0.3625, 0.6891, 0.0045], ["Bi", "4e", 0.3783, 0.0791, 0.2022], ["Te", "4e", 0.1235, 0.5731, 0.2959]]}}, "values": {"formation_energy_eV_per_atom": -0.732, "energy_above_hull_meV_per_atom": 60, "cohesive_energy_eV_per_atom": 4.98, "band_gap_eV": 0.0, "states_at_fermi_level_per_eV_per_atom": 0.62, "unenhanced_sommerfeld_coefficient_mJ_per_K2_per_mol_of_atoms": 1.45, "density_g_per_cm3": 8.5, "volume_Å3_per_atom": 25.36, "magnetic_order": "none", "formation_energy_with_spin_orbit_eV_per_atom": -0.717, "band_gap_with_spin_orbit_eV": 0.0, "states_at_fermi_level_with_spin_orbit_per_eV_per_atom": 0.58, "dimensions_of_bonding": 3, "is_polar": false, "nearest_neighbours_Å": {"Zr–Te": 2.87, "Zr–Bi": 2.92}, "neighbours": {"Zr1": "4 Te at 2.87 to 3.15 Å, 2 Bi at 3.01 and 3.03 Å and 5 Zr at 3.29 to 3.77 Å", "Zr2": "4 Bi (1 at 2.92, 2 at 3.01 and 1 at 3.15 Å), 2 Te at 2.93 and 2.94 Å and 5 Zr at 3.35 to 3.77 Å", "Bi": "6 Zr at 2.92 to 3.15 Å, 1 Bi at 3.70 Å and 1 Te at 3.73 Å [2 more Te at 3.90 to 3.92 Å]", "Te": "6 Zr at 2.87 to 3.15 Å and 1 Bi at 3.73 Å [distorted TeZr₆ trigonal prism]"}, "lowest_mixture_of_other_formulas": [{"formula": "ZrBi", "space_group": "Cmcm", "share_of_atoms": 0.5, "formation_energy_eV_per_atom": -0.51, "structure_is_from": "the Materials Project"}, {"formula": "ZrTe", "space_group": "P-6m2", "share_of_atoms": 0.5, "formation_energy_eV_per_atom": -1.074, "structure_is_from": "the Materials Project"}], "energy_above_that_mixture_meV_per_atom": 60}, "notes_on_the_results": {"notes": ["Through its 4 Te, Zr1 shares edges with 5 Zr, and corners with 10 Zr (Zr–Te–Zr 71 to 141°). Through its 2 Te, Zr2 shares an edge with 1 Zr, and corners with 8 Zr (Zr–Te–Zr 71 to 141°). That count leaves out Bi.", "The formation energy is relative to ω-Zr (lower in r²SCAN+rVV10 than its usual form), rhombohedral Bi and trigonal Te.", "No lower state came from starting with parallel or opposed spins. The first, coarse run had moments, which died in the relaxation."], "on_the_method": {"known_error": "On compounds with a large volume per atom in our tests, it missed measured formation enthalpies by 0.06 eV per atom and volumes by 1.7% on average. Its competing phases and elements may have used any of our builds. Put on one zero, their energies agreed within 0.13 meV per atom in nine of ten, but about one magnetic run in fifty ended in another state."}}, "run_times": {"relaxation_and_ground_state": ["The learned potential PET-MAD, first guess at the structure, which DFT may not use (16 atoms): 11 s on 4 vCPUs (Intel Xeon).", "Our DFT code, r²SCAN+rVV10 single point, 13 runs: from 9 s (16 atoms, 90 k-points, light settings) to 78 s (32 atoms, 48 k-points, spin-polarised, light settings) on 16 vCPUs, summing to 7.0 min.", "Our DFT code, r²SCAN+rVV10 relaxation, 3 runs (16 atoms): from 1.9 min (96 k-points, spin-polarised, 7 steps) to 5.1 min (96 k-points, spin-polarised, 9 steps) on 16 vCPUs (Intel Xeon), summing to 9.1 min.", "Our DFT code, r²SCAN+rVV10 single point with band energies (16 atoms, 108 k-points, bands at 180 k-points): 24 s on 16 vCPUs (Intel Xeon).", "Our DFT code, r²SCAN+rVV10 single point with density of states (16 atoms, 54 k-points, 432-point k-mesh for the density of states): 27 s on 16 vCPUs (Intel Xeon).", "Our DFT code, r²SCAN+rVV10+SOC single point with density of states (16 atoms, 54 k-points, 432-point k-mesh for the density of states): 3.0 min on 16 vCPUs (Intel Xeon).", "Together these used 5.3 vCPU-hours."]}}